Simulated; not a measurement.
{"formula": "LaIr3", "space_group": "R-3m", "property": "surface energy and work function", "of": {"face": "(1 0 -1 1)", "terminations": ["La, with Ir at 0.39 Å beneath it as cut", "Ir, with La at 0.25 Å beneath it as cut"]}, "method": {"name": "r²SCAN on a slab", "program": "dft", "known_error": "In our r²SCAN tests, work functions were 0.2 eV too low on average and up to 0.7 (37 faces of 16 crystals), and five elements' mean surface energies within 21% of measurement; compounds' are untested."}, "notes": ["The surface stress is rough: in our test on one face of a metal, it went from 0.8 to 1.9 N/m with the mesh and the thickness.", "The slab's two sides differ, so its energy and stress are their means, and any pair of numbers is in the order of the terminations.", "The slab is bare and stoichiometric. A learned potential (PET-OMat) chose its cut and starting positions, from which r²SCAN relaxed it, with its middle held. A reconstruction may have been missed, and no other thickness was tried.", "The values leave out spin–orbit coupling."], "values": {"mean_surface_energy_J_per_m2": 1.82, "work_function_eV": [2.7, 3.43], "mean_tensile_surface_stress_averaged_over_directions_N_per_m": 3.8, "outer_atoms_move_out_from_slab_middle_A": [{"La": -0.31}, {"Ir": -0.19}]}, "structure": {"cell": {"a": 5.388, "c": 26.555}, "sites": [["La", "3a", 0, 0, 0], ["La", "6c", 0, 0, 0.1395], ["Ir", "3b", 0, 0, 0.5], ["Ir", "6c", 0, 0, 0.3313], ["Ir", "18h", 0.164, 0.836, 0.4133]], "relaxed_in": "r²SCAN", "starting_structure": "a calculated one from the Materials Project", "slab": {"atoms": 36, "thickness_A": 13.8, "surface_cell": {"a": 5.39, "b": 9.38, "gamma": 106.7}}}, "ground_state": {"method": "r²SCAN", "program": "dft", "energy_above_hull_meV_per_atom": 4, "magnetic_order": "none"}, "notes_on_the_results": {"notes": ["The cut breaks 35.1 La–Ir (3.11 to 3.43 Å), 14.5 Ir–Ir (2.60 to 3.11 Å) and 6.2 La–La (3.43 to 3.70 Å) bonds per nm², for the two new faces together.", "Another cut of this face gives 1.8 J/m²."]}, "run_times": {"this_property": ["The learned potential PET-OMat, first guess at the structure, which DFT may not use (12 atoms): 8 s on 4 vCPUs (Intel Xeon).", "The learned potential PET-OMat, screening and relaxations of candidate slabs, 3 runs (at most 112 atoms): from 83 s (1 face) to 9.1 min (13 faces) on 16 vCPUs (AMD EPYC), summing to 12 min.", "r²SCAN relaxation in a fixed cell (24 atoms, 49 k-points, cell with vacuum, 5 steps): 4.3 min on 4 vCPUs (AMD EPYC 7R13).", "r²SCAN relaxation in a fixed cell, 3 runs (cell with vacuum): from 44 s (36 atoms, 28 k-points, 7 steps) to 7.2 min (72 atoms, 21 k-points, 6 steps) on 16 vCPUs (Intel Xeon), summing to 9.1 min.", "r²SCAN single point, 6 runs: from 2.6 min (12 atoms, 968 k-points) to 15 min (24 atoms, 528 k-points) on 4 vCPUs (Intel Xeon), summing to 32 min.", "r²SCAN single point, 2 runs: 1.9 min (24 atoms, 660 k-points) and 3.0 min (72 atoms, 44 k-points, cell with vacuum) on 16 vCPUs.", "r²SCAN relaxation in a fixed cell (36 atoms, 28 k-points, cell with vacuum, 6 steps): 1.7 min on 16 vCPUs (AMD EPYC).", "r²SCAN single point, 2 runs: 63 s (12 atoms, 990 k-points) and 2.2 min (36 atoms, 66 k-points, cell with vacuum) on 16 vCPUs (AMD EPYC).", "Together these used 11 vCPU-hours.", "These runs were for 5 cuts of its faces together."]}}